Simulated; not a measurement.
{"formula": "AlAs", "space_group": "P6_3/mmc", "property": "core-level shift in X-ray photoemission", "of": {"line": "Al 2p", "reference": "aluminium, in space group 225"}, "method": {"name": "r²SCAN without spin–orbit coupling, with a core electron lifted to the Fermi level on one atom in a supercell of 72 atoms, and the valence electrons relaxed (ΔSCF). Our own script subtracts the reference crystal's result", "program": "VASP 6.6.1", "known_error": "In our tests on 43 lines of metals it missed the measured shifts by 0.3 eV on average, and Pd's and Pt's in intermetallics were about 0.6 too high."}, "notes": ["A positive shift is a higher binding energy than the reference's. The initial-state part is from the level's depth in the ground state, and the screening part is positive where the hole is screened less well than in the reference. Satellites, vibrations and surfaces are left out.", "The level's depth is from the crystal's own cell, and the screening part from two runs of the supercell with the same settings, with the hole and without. There the hole's atom is a species of its own, and the others may have softer PAW files.", "The reference was calculated at its measured structure.", "The remaining notes are on the crystal's structure and ground state.", "A real form can lie above another if it is made at high pressure or temperature. DFT can also misrank two forms, as r²SCAN puts rutile above anatase, and hcp Co above bcc."], "structure": {"cell": {"a": 3.761, "c": 5.902}, "sites": [["Al", "2a", 0, 0, 0], ["As", "2c", "1/3", "2/3", 0.25]], "relaxed_in": "r²SCAN", "starting_structure": "a calculated one from the Materials Project"}, "values": {"binding_energy_from_the_fermi_level_eV": 73.15, "binding_energy_shift_eV": 0.45, "initial_state_part_eV": 0.44, "screening_part_eV": 0.02, "counted_from": "the Fermi level", "reference_counted_from": "the Fermi level"}, "ground_state": {"method": "r²SCAN", "program": "our DFT code", "energy_above_hull_meV_per_atom": 318, "magnetic_order": "none"}, "notes_on_the_results": {"notes": ["The remaining notes are on the crystal's structure and ground state.", "The crystal lies 318 meV per atom above another structure of this formula, a measured one (COD 1540257) in space group F-43m."]}, "run_times": {"this_property": ["VASP, r²SCAN ground state with its core levels, 2 runs: 12 s (1 atom, 23×23×23 k-mesh) and 36 s (4 atoms, 3,300 k-points) on 16 vCPUs.", "VASP, r²SCAN ΔSCF core-level binding energy from a ground state and a core-hole run, 2 runs: 77 s (27 atoms, 4×4×4 k-mesh) and 6.7 min (72 atoms, 3×3×3 k-mesh) on 16 vCPUs (AMD EPYC).", "Together these used 2.3 vCPU-hours.", "Its runs, timed or not, include those on its reference."]}}